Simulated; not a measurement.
{"formula": "GdMnB4", "space_group": "Pbam", "property": "electric field gradients and quadrupole couplings", "method": {"name": "r²SCAN", "program": "dft", "known_error": "In our tests on 74 crystals, none a known magnet or with a U, 83 quadrupole couplings lay typically 10% from the measured ones, but small ones can be far off, and in four salts with nearly degenerate d orbitals Fe's Mössbauer splittings were mostly 1.6 to 3 times too large."}, "notes": ["The gradients are for atoms at rest. Vzz is the tensor's principal value of largest size. A coupling is the size of eQVzz/h, for the isotope's tabulated quadrupole moment Q (Stone, IAEA, INDC(NDS)-0833, 2021). A site's number counts its element's sites in the structure's order.", "Spin–orbit coupling is left out, which can move the gradients at and beside Gd. In our tests it moved some heavy elements' by next to nothing, and Bi's in Bi₂Se₃ by over half.", "The gradient at Gd is less sure than the known error says: in our tests on three metals, Gd's was 0.4 to 1.6 times the measured one.", "The gradients are those of the magnetic state, whose order, uneven filling of the orbitals or slight distortion can give a site a gradient or an asymmetry that the structure's symmetry forbids. Where it makes a site's atoms differ, the largest is given. An NQR line leaves out the hyperfine field of that order, which would split it.", "The remaining notes are on the crystal's structure and ground state.", "r²SCAN can give a metal moments that are too large, or that the real one lacks, and can choose the wrong order."], "caution": "Some of these results are doubtful; see the notes after them.", "structure": {"cell": {"a": 5.973, "b": 11.568, "c": 3.422}, "sites": [["Gd", "4g", 0.1261, 0.1506, 0], ["Mn", "4g", 0.1313, 0.4139, 0], ["B", "4h", 0.0227, 0.6899, 0.5], ["B", "4h", 0.1121, 0.5462, 0.5], ["B", "4h", 0.1397, 0.9674, 0.5], ["B", "4h", 0.2181, 0.8157, 0.5]], "relaxed_in": "r²SCAN", "starting_structure": "a measured one from the Crystallography Open Database"}, "values": {"sites": {"Gd": {"Vzz_1e21_V_per_m2": -3.95, "asymmetry": 0.51, "isotope": "155Gd", "quadrupole_coupling_size_MHz": 121, "highest_NQR_line_MHz": 63.3}, "Mn": {"Vzz_1e21_V_per_m2": 5.67, "asymmetry": 0.73, "isotope": "55Mn", "quadrupole_coupling_size_MHz": 45.2, "highest_NQR_line_MHz": 12.5}, "B1": {"Vzz_1e21_V_per_m2": 0.56, "asymmetry": 0.64, "Vzz_axis": "along c", "isotope": "11B", "quadrupole_coupling_size_MHz": 0.551, "highest_NQR_line_MHz": 0.294}, "B2": {"Vzz_1e21_V_per_m2": 0.82, "asymmetry": 0.13, "Vzz_axis": "along c", "isotope": "11B", "quadrupole_coupling_size_MHz": 0.805, "highest_NQR_line_MHz": 0.404}, "B3": {"Vzz_1e21_V_per_m2": 0.58, "asymmetry": 0.53, "Vzz_axis": "along c", "isotope": "11B", "quadrupole_coupling_size_MHz": 0.573, "highest_NQR_line_MHz": 0.299}, "B4": {"Vzz_1e21_V_per_m2": 0.31, "asymmetry": 0.71, "Vzz_axis": "along c", "isotope": "11B", "quadrupole_coupling_size_MHz": 0.303, "highest_NQR_line_MHz": 0.164}}}, "ground_state": {"method": "r²SCAN", "program": "dft", "energy_above_hull_meV_per_atom": 0, "magnetic_order": "ferrimagnetic", "kind_of_order_is_decided_in_this_method": false}, "notes_on_the_results": {"notes": ["By Löwdin's projections, B1's p orbital along the axis of Vzz holds 0.87 electrons, and the two across it 0.86 each on average; B2's p orbital along the axis of Vzz holds 0.89 electrons, and the two across it 0.88 each on average; B3's p orbital along the axis of Vzz holds 0.87 electrons, and the two across it 0.86 each on average. These counts move charge from anions to cations, so they compare only between sites with like neighbours, and to about 0.03 electron. In our tests an imbalance of under 0.2 electron followed the gradient poorly.", "At Gd and Mn, a coarser mesh of k-points may change the gradient by up to a quarter, or by 0.04 × 10²¹ V/m² where it is small.", "The remaining notes are on the crystal's structure and ground state.", "The magnetic order is undecided, since the lowest states are too close to rank with confidence."]}, "run_times": {"this_property": ["r²SCAN single point with electric field gradients, 2 runs (24 atoms, spin-polarised): 64 s (360 k-points) and 2.1 min (784 k-points) on 16 vCPUs (AMD EPYC).", "r²SCAN single point (24 atoms, 360 k-points, spin-polarised): 78 s on 16 vCPUs (AMD EPYC).", "Together these used 72 vCPU-minutes."]}}